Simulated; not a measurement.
{"material": "amorphous Ge₄₂S₅₈", "nominal_atomic_percent": {"Ge": 42.0, "S": 58.0}, "how_its_cells_were_made": "A learned potential (a NEP) cooled 6 melts of about 100 atoms (starting temperature 1200 K) at 0.7 K/ps, under 0.3 GPa, and another, PET-MAD, annealed them. VASP, in r²SCAN+rVV10 without spin, then relaxed each glass's atoms and volume at 0 K. The melts were cooled under a load, which was chosen to bring six trial glasses near their measured densities. So fast a quench leaves more disorder than a real glass has, and the composition may really crystallise or unmix.", "cell": "Number 2 of 6. One cell's values scatter about the glass's.", "atoms_in_the_cell": {"Ge": 42, "S": 58}, "structure": {"method": "A learned potential's quench, last relaxed in r²SCAN+rVV10 by our DFT code.", "cubic_cell_side_angstrom": 13.63, "positions_angstrom": {"Ge": [[4.24, 6.56, 2.1], [5.42, 12.88, 9.79], [3.43, 4.14, 9.62], [3.14, 11.99, 0.56], [4.35, 10.07, 10.15], [7.78, 13.04, 4.17], [5.75, 7.07, 11.02], [0.75, 6.08, 6.48], [1.63, 1.83, 13.05], [9.65, 4.33, 1.54], [4.93, 7.59, 4.25], [4.0, 4.4, 6.03], [9.12, 13.4, 9.86], [2.61, 1.4, 4.72], [2.15, 7.41, 12.15], [11.31, 2.52, 7.3], [11.83, 8.04, 7.91], [9.55, 1.7, 12.96], [1.49, 11.61, 12.15], [8.38, 9.45, 4.4], [1.55, 0.23, 8.13], [6.36, 10.59, 1.91], [12.26, 12.7, 8.56], [12.14, 3.71, 12.84], [9.41, 9.1, 8.29], [10.95, 7.43, 2.95], [7.89, 13.46, 1.7], [4.07, 8.05, 0.13], [0.68, 6.65, 2.34], [1.39, 8.95, 8.21], [6.69, 2.91, 8.75], [7.49, 13.17, 7.06], [0.11, 6.36, 10.09], [6.63, 4.66, 3.52], [4.66, 0.41, 0.16], [9.05, 6.51, 9.77], [0.65, 0.13, 2.35], [13.29, 9.04, 1.05], [12.59, 13.39, 5.25], [4.93, 10.05, 5.34], [10.55, 4.54, 9.84], [4.57, 0.97, 11.36]], "S": [[5.26, 3.2, 4.6], [12.9, 1.23, 8.61], [6.15, 8.16, 12.9], [7.51, 11.92, 9.3], [8.4, 7.07, 7.74], [11.37, 9.43, 2.09], [10.93, 12.21, 10.31], [7.28, 5.54, 10.8], [13.28, 10.52, 13.09], [4.13, 11.57, 8.47], [5.12, 4.72, 8.0], [5.82, 5.08, 1.5], [3.87, 5.88, 11.41], [13.29, 6.9, 0.38], [7.04, 9.73, 6.16], [1.31, 8.79, 2.57], [12.16, 5.68, 8.3], [0.21, 0.24, 0.13], [11.45, 1.85, 11.81], [9.27, 1.0, 8.02], [2.36, 5.23, 2.35], [8.06, 0.73, 11.56], [1.91, 6.5, 8.51], [9.61, 6.54, 1.37], [1.14, 13.28, 5.83], [6.73, 6.38, 4.91], [3.32, 6.51, 5.6], [5.69, 0.93, 7.82], [9.9, 7.87, 4.88], [13.53, 8.38, 6.34], [7.47, 11.66, 0.38], [9.59, 8.52, 10.55], [5.23, 11.35, 11.67], [5.5, 8.41, 9.24], [0.58, 11.84, 9.0], [11.32, 5.49, 11.82], [12.52, 12.61, 3.15], [8.62, 3.57, 3.41], [5.74, 11.85, 3.67], [9.95, 0.45, 1.09], [11.75, 3.56, 1.43], [7.26, 8.69, 2.57], [8.57, 3.66, 13.33], [9.37, 11.35, 3.92], [0.74, 3.82, 12.63], [0.9, 2.09, 3.26], [2.32, 1.04, 11.04], [11.44, 11.99, 6.61], [6.39, 1.42, 1.13], [5.34, 2.99, 10.81], [2.35, 9.47, 10.91], [4.2, 10.05, 1.4], [11.57, 1.71, 5.18], [13.16, 8.69, 9.72], [12.62, 6.13, 3.75], [2.41, 12.42, 2.67], [3.35, 2.19, 0.72], [2.2, 3.18, 6.36]]}}, "density": {"method": "The volume that VASP's r²SCAN+rVV10 gave after the learned potential's quench.", "known_error": "It was about 4% under the measured density in 32 chalcogenide glasses and films.", "g_per_cm3": 3.22}, "thermal_conductivity": {"method": "Calculated by the harmonic theory of Allen and Feldman, in r²SCAN+rVV10 without spin, by our plane-wave PAW DFT code. That relaxed the cell's atoms again at its volume, to 0.003 eV/Å, and found its force constants by perturbation theory, at 300 eV and Γ. They were interpolated to 4×4×4 wavevectors, with the long-ranged forces of the Born charges. A mode's diffusivity sums its couplings to the others by the heat flux, and we gave that sum's delta function a Gaussian's standard deviation of 0.59 meV, which is four spacings of the lower half of the modes. The modes have Bose–Einstein statistics, and the structure is frozen at every temperature. Anharmonicity, the long free paths of sound waves, any electrons' heat and a film's interfaces are left out.", "known_error": "It usually reads low, and it failed its check on changes. For about 35 chalcogenide glasses and films at room temperature, it gave a median of about 0.75 of the measured value, and 0.6 to 1.15 for eight in ten. Most bulk selenides read about 0.7, as did Ge₂Sb₂Te₅, the best-measured film, while one laboratory's films and two Te-rich glasses mostly read high. It followed the changes among bulk Ge–Ga–Se glasses, but among like tellurides it did worse than assuming none. Other temperatures are unchecked, and many such glasses soften or crystallise below 600 K.", "at_300_k_w_per_m_k": 0.237, "along_x_y_and_z_at_300_k_w_per_m_k": [0.268, 0.213, 0.229], "by_temperature_w_per_m_k": {"100 K": 0.188, "150 K": 0.212, "200 K": 0.225, "250 K": 0.232, "300 K": 0.237, "400 K": 0.241, "500 K": 0.244, "600 K": 0.245}}, "dielectric_response": {"method": "Perturbation theory in r²SCAN+rVV10 by our DFT code, on one shifted k-point, with the ions' part from the harmonic modes at Γ. One soft mode can dominate that part in a cell.", "known_error": "These weren't checked against measurements, and defect levels in a quenched cell's gap can inflate them. In 99 chalcogenide cells the electronic constant was a median 6% above that of a method in VASP, and the static one 9%.", "electronic_dielectric_constant": 6.52, "static_dielectric_constant": 12.7, "mean_born_charges_e": {"Ge": 2.34, "S": -1.69}}, "run_times": ["r²SCAN+rVV10 relaxation, perturbation theory with a field and Allen–Feldman sums in our DFT code (100 atoms): 536 s on 16 vCPUs (AMD EPYC)."]}